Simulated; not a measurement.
{"formula": "ZnAl2Te4", "space_group": "I-4", "property": "refractive index and optical absorption", "method": {"name": "r²SCAN+rVV10 by independent particles, moved to HSE06's gap, without excitons, local fields, phonons or spin–orbit coupling", "program": "dft", "known_error": "In our tests on 54 crystals with direct gaps over 1.2 eV, it missed the refractive index measured below the gap by 3% on average, while Abbe numbers were about a quarter too high, and absorption near the edge was often only half the measured."}, "notes": ["The onsets share the error of HSE06's gap. In our tests on 150 semiconductors to which it gave 1 to 4 eV, HSE06 missed the measured gap by 0.3 eV on average, and was up to about 1 eV too narrow in ionic ones.", "The remaining notes are on the crystal's structure and ground state.", "The gap in r²SCAN+rVV10 is typically 20 to 30% too narrow, by our tests.", "With spin–orbit coupling a gap in r²SCAN+rVV10 is usually too narrow, so it needn't be nearer the real one than the gap without."], "caution": "Some of these results are doubtful; see the notes after them.", "structure": {"cell": {"a": 5.999, "c": 11.831}, "sites": [["Zn", "2a", 0, 0, 0], ["Al", "2b", 0, 0, 0.5], ["Al", "2c", 0, 0.5, 0.25], ["Te", "8g", 0.2349, 0.2618, 0.6327]], "relaxed_in": "r²SCAN+rVV10", "starting_structure": "a calculated one from the Materials Project"}, "values": {"refractive_index_at_long_wavelengths": 2.72, "electronic_permittivity": 7.37, "refractive_index_at_589_nm": 2.97, "refractive_index_at_589_nm_by_polarisation": {"across c": 2.96, "along c": 2.98}, "birefringence_at_long_wavelengths": 0.003, "birefringence_at_589_nm": 0.014, "abbe_number": null, "onset_of_direct_absorption_at_1_per_μm_eV": 2.63, "onset_above_band_gap_eV": 0.18, "onset_of_direct_absorption_at_10_per_μm_eV": 3.36, "direct_absorption_at_589_nm_per_μm": 0, "efficiency_of_an_ideal_solar_cell_0.5_μm_thick_by_direct_absorption_percent": 9.0}, "ground_state": {"method": "r²SCAN+rVV10", "program": "dft", "energy_above_hull_meV_per_atom": 0, "magnetic_order": "none"}, "notes_on_the_results": {"notes": ["Every transition is moved up by 0.38 eV, which makes the least direct gap 2.57 eV, as in HSE06. The band gap in HSE06 is 2.45 eV, and without phonons nothing is absorbed between the two.", "The transition across r²SCAN+rVV10's least direct gap, at Γ, is allowed: its Kane energy 2|p|²/m is 3.2 eV, as a mean over polarisations (4.9 across c and 0.00 along c). That is summed over the 2 transitions within about 0.03 eV of the lowest. Another strong transition lies only 0.06 eV higher, and isn't counted.", "The polarisations' onsets lie close together: their spread, from where one reaches 1 per μm to where all do, is 0.05 eV.", "Up to 10 eV, the mean ε₂, smoothed, has a peak of 17 at 5.3 eV.", "The mean index rises by 0.2657 from 656 to 486 nm, for an Abbe number of 7.4, which doesn't count, since the crystal absorbs at or near those wavelengths.", "Sunlight (AM1.5G) offers 6.9 mA/cm² above the band gap of 2.45 eV, of which a film 500 nm thick on a mirror, with no reflection at its front, absorbs 4.6. With only the radiative loss of a perfect absorber with that gap, a film's efficiency would be 9.0%.", "Spin–orbit coupling, which is left out, narrows the least direct gap by 0.30 eV, and may move the onsets by as much. A solar cell's efficiency could be far from this one."]}, "run_times": {"this_property": ["HSE06 single point with band energies (7 atoms, 4×4×4 k-mesh, bands at 2 k-points): 36 s on 16 vCPUs (AMD EPYC).", "r²SCAN+rVV10 single point with independent-particle optics, 2 runs (7 atoms, 75 k-points): 24 s (1 k-point for the optics, 14 empty bands) and 83 s (38 empty bands) on 4 vCPUs (AMD EPYC).", "Together these used 17 vCPU-minutes."]}}